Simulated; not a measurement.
{"formula": "SrAu5", "space_group": "P6/mmm", "property": "Raman spectrum", "method": {"name": "harmonic modes at Γ, from force constants by perturbation theory in r²SCAN", "program": "The DFT code, with our own scripts for the modes and their symmetries", "known_error": "In our tests on 8 metals, half of 23 measured Raman lines were met within 2.1%, but three were 13 to 15% off."}, "notes": ["The lines' areas aren't calculated.", "The k-points can move a metal's low modes far: in our tests a denser mesh raised one by half in one metal, and made a large imaginary one real in another.", "The values leave out spin–orbit coupling."], "caution": "Some of these results are doubtful; see the notes after them.", "values": {"lines_allowed_by_symmetry": 1, "strongest_line_cm-1": 73, "strongest_line_percent_of_area": null, "strongest_line_efficiency_1e-9_per_cm_per_sr": null, "total_efficiency_1e-9_per_cm_per_sr": null, "lines": [{"frequency_cm-1": 73, "symmetry": "E2g", "kinetic_energy_and_motion": "Au 100%"}], "optical_modes_by_where_symmetry_allows_them": {"Raman": "E2g", "infrared": "2A2u + 3E1u", "neither Raman nor infrared": "B1g + B1u + B2u + E2u"}}, "structure": {"cell": {"a": 5.661, "c": 4.607}, "sites": [["Sr", "1a", 0, 0, 0], ["Au", "2c", "1/3", "2/3", 0], ["Au", "3g", 0.5, 0, 0.5]], "relaxed_in": "r²SCAN", "starting_structure": "a measured one from the Crystallography Open Database"}, "ground_state": {"method": "r²SCAN", "program": "dft", "energy_above_hull_meV_per_atom": 0, "magnetic_order": "none"}, "notes_on_the_results": {"notes": ["In r²SCAN the crystal has no gap, so any laser would be in resonance.", "A separate calculation of its harmonic spectrum, by frozen waves, found no imaginary mode at its own wavevectors.", "The remaining notes are on the crystal's structure and ground state.", "Learned potentials relaxed some other structures of this formula and put them higher, and DFT didn't calculate them, so one may still be lower."]}, "run_times": {"this_property": ["r²SCAN DFPT Γ-point phonons with their ground state (6 atoms, 891 k-points): 7.8 min on 16 vCPUs (AMD EPYC)."]}}